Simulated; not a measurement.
{"formula": "ScAg2Al", "space_group": "P6_3/mmc", "property": "Bader charges", "method": {"name": "r²SCAN, with Bader's analysis of the density", "program": "our DFT code", "known_error": "In our tests on over 100 crystals, our DFT code's and VASP's mean charges of an element differed by 0.01 e in the median, and by about 0.3 e at most, in perchlorates, where our DFT code's match a calculation with all the electrons."}, "notes": ["A Bader charge is not an oxidation state: in a salt it's usually smaller, and in an alloy it also counts how the atoms share the space.", "Our own script averages the atoms' charges, and gives any maximum of the density on a bond between two like atoms of a non-metal or metalloid to those atoms.", "Electrons between the atoms, as in an electride, count as an atom's unless the density has a maximum there."], "structure": {"cell": {"a": 4.465, "c": 8.6}, "sites": [["Sc", "2c", "1/3", "2/3", 0.25], ["Ag", "4f", "1/3", "2/3", 0.5858], ["Al", "2a", 0, 0, 0]], "relaxed_in": "r²SCAN", "starting_structure": "a calculated one from the Open Quantum Materials Database"}, "values": {"mean_charges_e": {"Sc": 1.61, "Ag": -1.31, "Al": 1.0}, "mean_basin_volumes_Å3": {"Sc": 12.0, "Ag": 24.4, "Al": 13.6}}, "ground_state": {"method": "r²SCAN", "program": "our DFT code", "energy_above_hull_meV_per_atom": 58, "magnetic_order": "none"}, "notes_on_the_results": {"notes": ["The remaining notes are on the crystal's structure and ground state.", "The crystal lies 58 meV per atom above another structure of this formula, a measured one (COD 1509642) in space group Fm-3m."]}, "run_times": {"this_property": ["Our DFT code, r²SCAN single point with Bader charges (8 atoms, 726 k-points): 35 s on 4 vCPUs (Intel Xeon)."]}}